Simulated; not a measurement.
{"formula": "Mg2Ag5Ga2", "space_group": "C2/c", "property": "Bader charges", "method": {"name": "r²SCAN, with Bader's analysis of the density", "program": "our DFT code", "known_error": "In our tests on over 100 crystals, our DFT code's and VASP's mean charges of an element differed by 0.01 e in the median, and by about 0.3 e at most, in perchlorates, where our DFT code's match a calculation with all the electrons."}, "notes": ["Sites are numbered by element in the order of the structure's list, and are given only where an element's atoms differ by 0.05 e or more.", "A Bader charge is not an oxidation state: in a salt it's usually smaller, and in an alloy it also counts how the atoms share the space.", "Our own script averages the atoms' charges, and gives any maximum of the density on a bond between two like atoms of a non-metal or metalloid to those atoms.", "Electrons between the atoms, as in an electride, count as an atom's unless the density has a maximum there."], "caution": "The crystal's structure or ground state is in some doubt; see the notes after the results.", "values": {"mean_charges_e": {"Mg": 1.56, "Ag": -0.53, "Ga": -0.22}, "charges_of_unlike_sites_e": {"Ag1": -0.31, "Ag2": -0.72, "Ag3": -0.46}, "mean_basin_volumes_Å3": {"Mg": 6.6, "Ag": 21.5, "Ga": 20.1}}, "structure": {"cell": {"a": 12.074, "b": 10.749, "c": 5.022, "beta": 99.47}, "sites": [["Mg", "8f", 0.0962, 0.205, 0.0236], ["Ag", "4e", 0, 0.5586, 0.25], ["Ag", "8f", 0.0988, 0.0708, 0.4987], ["Ag", "8f", 0.2071, 0.4312, 0.0977], ["Ga", "8f", 0.1638, 0.3181, 0.5619]], "relaxed_in": "r²SCAN", "starting_structure": "a calculated one from the Alexandria database"}, "ground_state": {"method": "r²SCAN", "program": "our DFT code", "energy_above_hull_meV_per_atom": 50, "magnetic_order": "none"}, "notes_on_the_results": {"notes": ["The remaining notes are on the crystal's structure and ground state.", "The crystal's relaxation moved far from the starting structure.", "The crystal's relaxation began in space group Cc with 18 atoms in the primitive cell, and ended within 0.03 Å of the higher symmetry of space group C2/c."]}, "run_times": {"this_property": ["Our DFT code, r²SCAN single point with Bader charges (18 atoms, 288 k-points): 45 s on 16 vCPUs (AMD EPYC)."]}}